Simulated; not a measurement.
{"formula": "YCuGeTe3", "space_group": "Pnma", "property": "electric field gradients and quadrupole couplings", "method": {"name": "r²SCAN+rVV10", "program": "dft", "known_error": "In our tests on 74 crystals, 83 quadrupole couplings of various elements lay typically 10% from the measured ones, and within 25% four times in five, though small ones can be far off."}, "notes": ["The gradients are for atoms at rest. Vzz is the tensor's principal value of largest size. A coupling is the size of eQVzz/h, for the isotope's tabulated quadrupole moment Q (Stone, IAEA, INDC(NDS)-0833, 2021). A site's number counts its element's sites in the structure's order.", "Spin–orbit coupling is left out, which can move the gradients at and beside Te. In our tests it moved some heavy elements' by next to nothing, and Bi's in Bi₂Se₃ by over half.", "The remaining notes are on the crystal's structure and ground state.", "r²SCAN+rVV10 puts Cu's and Ag's filled d levels too high, so such a compound's gap is typically 0.6 to 1.1 eV too narrow, and can close."], "caution": "Some of these results are doubtful; see the notes after them.", "structure": {"cell": {"a": 12.436, "b": 4.313, "c": 12.294}, "sites": [["Y", "4c", 0.0365, 0.25, 0.1914], ["Cu", "4c", 0.2643, 0.25, 0.7881], ["Ge", "4c", 0.2281, 0.25, 0.41], ["Te", "4c", 0.0983, 0.25, 0.9376], ["Te", "4c", 0.2883, 0.25, 0.1827], ["Te", "4c", 0.4532, 0.25, 0.871]], "relaxed_in": "r²SCAN+rVV10", "starting_structure": "a calculated one from the Open Quantum Materials Database"}, "values": {"sites": {"Y": {"Vzz_1e21_V_per_m2": 3.43, "asymmetry": 0.99}, "Cu": {"Vzz_1e21_V_per_m2": -1.62, "asymmetry": 0.93, "Vzz_axis": "towards a neighbouring Te", "isotope": "63Cu", "quadrupole_coupling_size_MHz": 8.64, "highest_NQR_line_MHz": 4.9}, "Ge": {"Vzz_1e21_V_per_m2": 5.54, "asymmetry": 0.14, "isotope": "73Ge", "quadrupole_coupling_size_MHz": 26.3, "highest_NQR_line_MHz": 4.37}, "Te1": {"Vzz_1e21_V_per_m2": 16.4, "asymmetry": 0.85}, "Te2": {"Vzz_1e21_V_per_m2": 24.2, "asymmetry": 0.71}, "Te3": {"Vzz_1e21_V_per_m2": 21.6, "asymmetry": 0.63}}}, "ground_state": {"method": "r²SCAN+rVV10", "program": "dft", "energy_above_hull_meV_per_atom": 128, "magnetic_order": "none"}, "notes_on_the_results": {"notes": ["By Löwdin's projections, Cu's d orbitals hold 9.75 electrons, and dxy + dx²−y² − (dxz + dyz)/2 − dz² is −0.01, with z along the axis of Vzz. These counts move charge from anions to cations, so they compare only between sites with like neighbours, and to about 0.03 electron. A positive imbalance makes Vzz more positive, but uneven p orbitals, which aren't counted, often outweigh it.", "Where the asymmetry is near 1, Vzz's sign and axis say little."]}, "run_times": {"this_property": ["r²SCAN+rVV10 single point with electric field gradients (24 atoms, 81 k-points): 34 s on 16 vCPUs (Intel Xeon).", "r²SCAN+rVV10 single point (24 atoms, 81 k-points): 61 s on 16 vCPUs (Intel Xeon).", "Together these used 25 vCPU-minutes."]}}